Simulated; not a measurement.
{"formula": "Cs2TaNiSe4", "space_group": "C2/c", "property": "refractive index and optical absorption", "method": {"name": "r²SCAN+rVV10 by independent particles, moved to HSE06's gap, without excitons, local fields, phonons or spin–orbit coupling", "program": "dft", "known_error": "We have no test on magnets, and in our tests on 54 other crystals with direct gaps over 1.2 eV, it missed the refractive index measured below the gap by 3% on average."}, "notes": ["HSE06 can open a false gap in a magnetic chalcogenide, pnictide or intermetallic compound of V, Cr, Fe, Co or Ni that is really a metal, or make a real gap far too wide: in one of our tests three times the measured one.", "The onsets share the error of HSE06's gap. In our tests on 44 magnetic insulators of 3d metals, HSE06 missed the measured gap, mostly an edge of absorption, by 0.7 eV on average, and was usually too wide.", "Coordinates of k are in the reciprocal axes of the conventional cell.", "The remaining notes are on the crystal's structure and ground state.", "r²SCAN's large moments can open a gap in a chalcogenide or pnictide of Fe, Co or Ni that is really a metal, as FeSe is, though a real gap may also be over twice as wide.", "r²SCAN+rVV10 can choose the wrong magnetic order, or give one to a crystal that really has none."], "caution": "Some of these results are doubtful; see the notes after them.", "structure": {"cell": {"a": 14.304, "b": 5.765, "c": 14.428, "beta": 118.52}, "sites": [["Cs", "8f", 0.1806, 0.1413, 0.1059], ["Ni", "4e", 0, 0.3889, 0.25], ["Ta", "4e", 0, 0.894, 0.25], ["Se", "8f", 0.0438, 0.3582, 0.6431], ["Se", "8f", 0.1465, 0.144, 0.3598]], "relaxed_in": "r²SCAN+rVV10", "starting_structure": "a calculated one, made by putting other elements into a structure from the Materials Project or the Crystallography Open Database and relaxing it with the learned potential PET-OMat"}, "values": {"refractive_index_at_long_wavelengths": 2.13, "electronic_permittivity": 4.52, "refractive_index_at_589_nm": 2.24, "refractive_index_at_589_nm_by_polarisation": {"along c": 2.1, "perpendicular to the bc plane": 2.21, "along b": 2.4}, "birefringence_at_long_wavelengths": 0.235, "birefringence_at_589_nm": 0.298, "abbe_number": null, "onset_of_direct_absorption_at_1_per_μm_eV": 2.44, "onset_above_band_gap_eV": 0.0, "onset_of_direct_absorption_at_10_per_μm_eV": 4.16, "direct_absorption_at_589_nm_per_μm": 0, "efficiency_of_an_ideal_solar_cell_0.5_μm_thick_by_direct_absorption_percent": 10.6}, "ground_state": {"method": "r²SCAN+rVV10", "program": "dft", "energy_above_hull_meV_per_atom": 9, "magnetic_order": "ferromagnetic", "kind_of_order_is_decided_in_this_method": false}, "notes_on_the_results": {"notes": ["Every transition is moved up by 1.78 eV, which makes the least direct gap 2.44 eV, as in HSE06. That is also its band gap.", "The transition across r²SCAN+rVV10's least direct gap, at the zone-boundary point k = (0.5, 0.5, 0), is forbidden or nearly so: its Kane energy 2|p|²/m is under 0.01 eV. The first transition at that point whose mean Kane energy is 1 eV or more lies 2.38 eV higher.", "The polarisations' onsets lie close together: their spread, from where one reaches 1 per μm to where all do, is 0.02 eV.", "Up to 9 eV, the mean ε₂, smoothed by 0.1 eV, has peaks of 0.69 at 2.5 eV, 5.0 at 4.8 eV, 4.6 at 5.8 eV and 5.7 at 7.0 eV.", "The mean index doesn't rise from 656 nm to 486, where it is 2.21 and 2.17, so it has no Abbe number.", "Sunlight (AM1.5G) offers 7.0 mA/cm² above the band gap of 2.44 eV, of which a film 500 nm thick on a mirror, with no reflection at its front, absorbs 5.4. With only the radiative loss of a perfect absorber with that gap, a film's efficiency would be 10.6%. That is as uncertain as the absorption near the edge.", "The shift exceeds the gap that it corrects, so the strength of the absorption near the edge is uncertain. Where that absorption is strong, the index is uncertain too, even at long wavelengths. In a magnet one shift for all transitions is crude, and those within an ion's own shell, which colour many such crystals, are missing.", "The remaining notes are on the crystal's structure and ground state.", "The crystal's relaxation began in space group Fddd with 16 atoms in the primitive cell, and didn't keep that symmetry.", "The magnetic order is undecided, since the lowest states are too close to rank with confidence."]}, "run_times": {"this_property": ["HSE06 single point with band energies (16 atoms, 18 k-points, bands at 9 k-points, spin-polarised): 86 s on 32 vCPUs (Intel Xeon).", "r²SCAN+rVV10 single point with independent-particle optics (16 atoms, 80 k-points, 40-point k-mesh for the optics, 224 bands, k·p interpolation between the k-points, spin-polarised): 1.8 min on 16 vCPUs (Intel Xeon).", "r²SCAN+rVV10 single point with independent-particle optics (16 atoms, 80 k-points, 1 k-point for the optics, 47 empty bands, spin-polarised): 2.6 min on 16 vCPUs (Intel Xeon).", "Together these used 1.9 vCPU-hours."]}}